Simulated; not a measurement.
{"compound": "Zn(Me)2", "formula": "C2H6Zn", "g_per_mol": 95.4, "ligands_with_charges_guessed_from_their_bond_lengths": {"Me": "[CH3-], bound by 1 C"}, "crystal": "The start is a measured structure (at 150 K, Bacsa et al., 2011, doi:10.1002/anie.201105099; COD 1543061). As it's used here, it's in P2_1/c and is made of molecules, with 4 C2H6Zn in a primitive cell.", "method": "Plane-wave PAW DFT in VASP 6.6.1, at 520 eV, without spin–orbit coupling. rev-vdW-DF2 relaxed the crystal, with its cell and in its starting symmetry unless a mode at Γ proved clearly unstable, and the free molecule. r²SCAN-D4, r²SCAN+rVV10 and, in all but the dearest crystals, PBE0-D4 are single points on those structures. The compound is taken to stay this crystal and to evaporate whole: melting, other crystal forms, the loss of a ligand and decomposition weren't calculated, so a value doesn't show that it can be sublimed. Each molecule is in a cube that keeps it over 9 Å from its images, with a dipole correction. The crystal's k-mesh is 2×2×2 for its energies, in a primitive cell of 7.6×7.1×7.4 Å. PBE0's exact exchange is cut off at 7 Å in both phases. No larger or smaller molecule was tried in the vapour. Every method shares rev-vdW-DF2's harmonic vibrations. The crystal has no thermal expansion or disorder, which overstates the entropy of sublimation and the pressure. The gas is ideal, with one conformer and any mirror image. Above its melting point the real pressure is the liquid's, which is lower. The vibrations come from finite differences, of 0.007 Å in the gas and 0.015 Å in the crystal, in a cell of 144 atoms at one k-point, with Phonopy and no dipole–dipole correction. Imaginary modes count as real, and none as under 8 cm⁻¹. By our own approximation, each group that can turn has a weak further spring, so that its entropy tends to a free rotor's and doesn't grow without limit.", "known_errors": ["In a check against measurements, rev-vdW-DF2 met our marks for enthalpies and temperatures, but missed our mark for changes between like compounds. They're mostly halides, carbonyls, cyclopentadienyls and β-diketonates, with no amide or alkoxide. Some vibrations, single points and gases' shapes were redone after its first scores.", "On 69 measured crystals the enthalpy's mean error was 13% in rev-vdW-DF2, 13% in r²SCAN-D4, 19% in r²SCAN+rVV10 and 11% in PBE0-D4, with biases of +8%, +3%, +17% and +3%. Part of that is the measurements', as two of one compound differ by 13% on average, in the 39 that have several. In rev-vdW-DF2 the change between 92 like pairs was off by 14 kJ/mol (81% of its mean size), with the right sign in 40 of the 53 changes of 10 kJ/mol or more.", "On 29, the kelvins at which a measured pressure is reached were off by 8%, 12%, 8% and 12%, in that order of methods, and the pressures by a mean 1.0, 1.6, 1.0 and 1.7 powers of ten. For the 16 metal-organics, hypothetical packings included, log10 of the calculated pressure over the measured one averaged +1.2, +1.9, +0.1 and +2.4, and 9 M(acac)3's entropies of sublimation were 12 to 20% too high, which r²SCAN+rVV10's high enthalpies offset.", "Hypothetical packings were off by 24% in 25 enthalpies and 15% in 6 temperatures, in rev-vdW-DF2. The worst temperature, ZrBr4's, was off by -44%.", "A second DFT program, our DFT code, repeated 44 early crystals' static energies on the same structures. It differed by a mean 1.5% in r²SCAN+rVV10, but was always lower in rev-vdW-DF2: by 4 to 7% for compounds with carbon, and by up to 18% for halides.", "In small crystals, 680 eV (six tested) or finer grids (five) moved the static energies by 0.6% at most. Another 3 Å on the least vacuum and the mesh's least repeat (eleven) moved them by up to 0.3%, or 2% in SbI3. A larger cell for the vibrations moved six crystals' entropies by up to 1.6%, and their lowest optical modes by up to 7%, but in 39 whose first cell had forces of over 0.04 eV/Å it moved the entropy by up to 6%, and in 17 of those a low mode by 10 to 58%. ", "For a random 30 early molecules of over 35 atoms, a longer search of the gas's shapes, from another seed, gained at most 0.6 kJ/mol (0.3% of the static energy). "], "spin": {"net_unpaired_electrons": "0", "about": "No other spin of the crystal's own molecule was calculated."}, "sublimation": [{"change": "Zn(Me)2, crystal → Zn(Me)2, gas", "static_energy_kJ_per_mol": {"rev-vdW-DF2": 41.7, "r²SCAN-D4": 49.8, "r²SCAN+rVV10": 54.1, "PBE0-D4": 44.4, "range": "12.4 kJ/mol, 26% of their mean size"}, "enthalpy_at_298_K_kJ_per_mol": {"rev-vdW-DF2": 36.4, "r²SCAN-D4": 44.5, "r²SCAN+rVV10": 48.8, "PBE0-D4": 39.0, "range": "12.4 kJ/mol, 29% of their mean size"}, "entropy_at_298_K_and_1_bar_J_per_mol_K": 148, "zero_point_change_kJ_per_mol": -3.2}], "vapour_pressure_over_the_crystal": {"°C": [-150, -100, -50, 25], "log10_Pa": {"r²SCAN-D4": [-6.6, -0.9, 2.3, 4.9], "r²SCAN+rVV10": [-8.4, -2.2, 1.2], "PBE0-D4": [-4.3, 0.8, 3.5, 5.9]}, "K_at_which_it_is_133_Pa_(1_Torr)": {"rev-vdW-DF2": 182, "r²SCAN-D4": 220, "r²SCAN+rVV10": 241, "PBE0-D4": 194, "range": "59 K, 28% of their mean size"}}, "parts_of_the_first_static_energy_kJ_per_mol": {"parting_the_rigid_molecules_in_rev-vdW-DF2": 42.1, "their_relaxing_in_the_gas_in_rev-vdW-DF2": -0.4, "the_D4_term_of_r²SCAN-D4": 20.5, "the_D4_term_of_PBE0-D4": 40.4}, "in_rev-vdW-DF2": {"mean_bonds_Å": {"measured": {"Zn–C": 1.918}, "relaxed_crystal": {"Zn–C": 1.944}, "gas": {"Zn–C": 1.932}}, "crystal": {"density_g_per_cm3": 1.746, "short_contacts_between_molecules_Å": {"H···H": 2.46, "C···H": 3.09, "C···C": 3.7, "Zn···Zn": 3.75}, "lowest_optical_modes_at_Γ_cm-1": "27 29 32 44 59 60 60 61 66 67 69 75", "space_group": "P2_1/c", "hall_symbol": "-P 2ybc", "cell_Å_and_degrees": [7.138, 7.375, 7.978, 90.0, 120.198, 90.0], "fractional_sites": "Zn 0.2468 0.3906 0.5180; C 0.4371 0.5815 0.6853; C 0.0569 0.2007 0.3495; H 0.3995 0.6156 0.7999; H 0.4190 0.7059 0.6016; H 0.6074 0.5360 0.7560; H 0.1551 0.0860 0.3478; H 0.9553 0.2511 0.2002; H 0.9497 0.1497 0.4012"}, "gas": {"Zn(Me)2": {"search": "The learned potential OrbMol-v2 relaxed 16 shaken starts, with any groups turned, and no other isomer tried. DFT relaxed the shape that it has in the crystal's start, and the potential's lowest. They ended within 0.3 kJ/mol.", "ligand_atoms_at_bonding_distance": "Zn has 2 C", "dipole_D": 0.0, "symmetry_within_0.3_Å": {"symmetry_number": 6}, "lowest_modes_cm-1": "10 138 138 502 602 614 614 712 712 1166 1171 1403", "structure_Å": "Zn 0.000 0.000 0.000; C 1.078 1.175 1.091; C -1.078 -1.175 -1.091; H 1.076 2.199 0.688; H 2.122 0.828 1.131; H 0.696 1.216 2.123; H -1.901 -1.613 -0.505; H -0.474 -2.001 -1.497; H -1.520 -0.630 -1.940"}}}, "doubts": ["Some of these results are doubtful; see the notes after them."], "notes_on_the_results": {"doubts": ["Free Zn(Me)2 has 1 mode under 15 cm⁻¹ in size. Unless it's only a group's turning, such a mode swings too far in the harmonic model, and each may overstate the pressure two to four times."]}, "run_times": ["r²SCAN single point on a molecule, to choose its spin, in VASP (9 atoms): 35 s on 16 vCPUs (AMD EPYC).", "rev-vdW-DF2 relaxation of a crystal and its cell in VASP (36 atoms): 121 s on 16 vCPUs (AMD EPYC).", "rev-vdW-DF2 force constants of a crystal by finite differences in VASP (144 atoms): 2,782 s on 16 vCPUs (AMD EPYC).", "phonons and free energies from the force constants, in Phonopy (36 atoms): 3 s on 4 vCPUs (AMD EPYC).", "single points on a crystal, up to r²SCAN+rVV10, in VASP (36 atoms): 86 s on 16 vCPUs (AMD EPYC).", "single points on a crystal, up to PBE0, in VASP (36 atoms): 277 s on 16 vCPUs (AMD EPYC).", "rev-vdW-DF2 single point on a molecule in its crystal's shape, in VASP (9 atoms): 55 s on 16 vCPUs (AMD EPYC).", "a search of a molecule's shapes, with the learned potential OrbMol-v2 (9 atoms): 14 s on 8 vCPUs (AMD EPYC).", "rev-vdW-DF2 relaxation of a molecule in VASP, 2 runs (9 atoms): 127 to 190 s each on 16 vCPUs (AMD EPYC, Intel Xeon).", "rev-vdW-DF2 force constants of a molecule by finite differences in VASP (9 atoms): 526 s on 16 vCPUs (Intel Xeon).", "single points on a molecule, up to r²SCAN+rVV10, in VASP (9 atoms): 241 s on 16 vCPUs (AMD EPYC).", "single points on a molecule, up to PBE0, in VASP (9 atoms): 97 s on 16 vCPUs (AMD EPYC)."]}